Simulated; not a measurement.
{"formula": "Ti3ZnGa2", "space_group": "P4/mmm", "property": "a calculation that gave no result", "of": {"calculation": "the spins' linear response", "settings": {"transition": "Néel", "functional": "r2SCAN"}}, "method": {"name": "the spins' linear response, for the crystal as relaxed in r²SCAN", "program": "dft"}, "notes": ["The remaining notes are on the crystal's structure and ground state.", "r²SCAN can give a metal moments that are too large, or that the real one lacks, and can choose the wrong order."], "caution": "The crystal's structure or ground state is in some doubt; see the notes after the results.", "structure": {"cell": {"a": 2.799, "c": 11.864}, "sites": [["Ti", "1a", 0, 0, 0], ["Ti", "2g", 0, 0, 0.3342], ["Zn", "1d", 0.5, 0.5, 0.5], ["Ga", "2h", 0.5, 0.5, 0.1662]], "relaxed_in": "r²SCAN", "starting_structure": "a calculated one from the Alexandria database"}, "ground_state": {"method": "r²SCAN", "program": "dft", "energy_above_hull_meV_per_atom": 24, "magnetic_order": "antiferromagnetic", "kind_of_order_is_decided_in_this_method": false}, "notes_on_the_results": {"notes": ["The calculation in r²SCAN gave no ordering temperature. On the response's finer mesh some of its spins lose over half of their moment, which makes it another magnetic state, so there are no values.", "The remaining notes are on the crystal's structure and ground state.", "The magnetic order is undecided, since the lowest states are too close to rank with confidence."]}, "run_times": {"this_calculation": ["r²SCAN single point (12 atoms, 98 k-points, spin-polarised, light settings): 12 s on 4 vCPUs (AMD EPYC).", "r²SCAN single point with exchange couplings (12 atoms, 648 k-points, spin-polarised): 46 min on 16 vCPUs (AMD EPYC).", "Together these used 12 vCPU-hours."]}}